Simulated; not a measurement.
{"formula": "Sr2YGaS5", "space_group": "Cmc2_1", "property": "surface energy and band edges", "of": {"face": "(0 0 1)", "terminations": ["Sr, with S at 0.09 Å beneath it as cut", "S, with Sr at 0.65 Å beneath it as cut"]}, "method": {"name": "r²SCAN on a slab", "program": "dft"}, "notes": ["The cut breaks 17.1 Sr–S (3.06 to 3.28 Å) bonds per nm², for the two new faces together.", "The slab's two sides differ, so its energy and stress are their means, and any pair of numbers is in the order of the terminations.", "The slab is bare and stoichiometric. A learned potential (PET-OMat) chose its cut.", "The remaining notes are on the crystal's structure and ground state.", "The gap in r²SCAN is typically 20 to 30% too narrow, by our tests."], "caution": "Some of these results are doubtful; see the notes after them.", "structure": {"cell": {"a": 3.94, "b": 17.787, "c": 12.364}, "sites": [["Sr", "4a", 0, 0.1158, 0], ["Sr", "4a", 0, 0.126, 0.3568], ["Y", "4a", 0, 0.2069, 0.6545], ["Ga", "4a", 0, 0.4439, 0.2515], ["S", "4a", 0, 0.0438, 0.6482], ["S", "4a", 0, 0.2935, 0.0069], ["S", "4a", 0, 0.319, 0.3097], ["S", "4a", 0, 0.3542, 0.6755], ["S", "4a", 0, 0.4975, 0.9094]], "relaxed_in": "r²SCAN", "starting_structure": "a calculated one from the Alexandria database", "slab": {"atoms": 36, "thickness_A": 24.7, "surface_cell": {"a": 3.94, "b": 9.11, "gamma": 77.5}}}, "values": {"mean_surface_energy_J_per_m2": null, "ionisation_energy_eV": null, "electron_affinity_eV": null}, "ground_state": {"method": "r²SCAN", "program": "dft", "energy_above_hull_meV_per_atom": 19, "magnetic_order": "none"}, "notes_on_the_results": {"notes": ["As cut, the slab has an electric field inside, from a polar cut or from charge that passes between its sides, and it wasn't relaxed. Another termination of this face needn't have one. Such a field tilts a slab's levels, and makes its energy depend on its thickness. So its figures are unreliable, and none is given as a value."], "on_the_method": {"known_error": "None applies, since it gives no value."}}, "run_times": {"this_property": ["The learned potential PET-OMat, first guess at the structure, which DFT may not use (18 atoms): 10 s on 4 vCPUs (Intel Xeon).", "The learned potential PET-OMat, screening and relaxations of candidate slabs, 4 runs (at most 128 atoms): from 52 s (1 face) to 8.0 min (15 faces) on 16 vCPUs (AMD EPYC), summing to 12 min.", "r²SCAN relaxation in a fixed cell, 4 runs (cell with vacuum): from 28 s (36 atoms, 10 k-points, 6 steps) to 3.6 min (162 atoms, 2 k-points, 7 steps) on 16 vCPUs (AMD EPYC), summing to 5.7 min.", "r²SCAN single point, 20 runs: from 14 s (18 atoms, 52 k-points) to 8.5 min (108 atoms, 28 k-points, cell with vacuum) on 16 vCPUs (AMD EPYC), summing to 34 min.", "r²SCAN single point, 4 runs: from 21 s (18 atoms, 48 k-points) to 31 s (36 atoms, 4 k-points, cell with vacuum) on 4 vCPUs, summing to 1.8 min.", "r²SCAN single point with band energies, 2 runs (cell with vacuum): 95 s (54 atoms, 12 k-points, bands at 21 k-points) and 7.4 min (162 atoms, 4 k-points, bands at 12 k-points) on 16 vCPUs (AMD EPYC).", "r²SCAN single point with band energies, 2 runs (18 atoms, bands at 1 k-point): 17 s (20 k-points) and 19 s (24 k-points) on 4 vCPUs (AMD EPYC).", "HSE06 single point, 3 runs: from 23 s (18 atoms, 24 k-points) to 2.2 min (108 atoms, 1 k-point, cell with vacuum) on 16 vCPUs (AMD EPYC), summing to 3.8 min.", "Together these used 17 vCPU-hours.", "These runs were for 6 cuts of its faces together."]}}